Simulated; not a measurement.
{"formula": "HfNbSi", "space_group": "I4/mmm", "property": "optical response and colour of a metal", "method": {"name": "r²SCAN", "program": "dft", "known_error": "In our tests on 21 metals, its reflectance near 633 nm missed the measured one by 4 percentage points in the median, but by 19 to 28 in copper, TiN and AuAl₂, and in an earlier test by 38 in VN."}, "notes": ["The spectrum is that of independent particles, without local fields or spin–orbit coupling. The free electrons' damping isn't calculated, but taken as 0.1 eV. The transitions between bands are smeared by 0.1 eV, and their lifetimes, which would smooth peaks and dips, are left out.", "A reflectance is a flat surface's at normal incidence, and the colour is that of its mirror reflection in daylight. They and ε are means over polarisations. The film is free-standing and has that mean ε, and the sunlight is AM1.5G. The sphere is far smaller than the wavelength, and a value for a range is a mean over photon energy.", "The lowest plasmon is taken as the first energy at which ε₁ rises through zero with an ε₂ under 2, or under 5 if that zero is sharp. The strongest peak of energy loss can lie far higher. Over 8 eV ε₁ often grazes zero, so the plasmon can be many eV wide, and another zero could have counted. Its energy hasn't been tested against measurement."], "caution": "The crystal's structure or ground state is in some doubt; see the notes after the results.", "structure": {"cell": {"a": 3.81, "c": 14.642}, "sites": [["Hf", "4e", 0, 0, 0.1781], ["Nb", "4c", 0, 0.5, 0], ["Si", "4e", 0, 0, 0.3651]], "relaxed_in": "r²SCAN", "starting_structure": "a calculated one from the Alexandria database"}, "values": {"unscreened_plasma_energy_of_free_electrons_eV": 4.57, "least_unscreened_plasma_energy_over_polarisations_eV": 3.88, "polarisation_of_plasmon_and_onset": "across c", "lowest_plasmon_eV": 18.45, "interband_onset_eV": null, "reflectance_percent": {"450 nm": 52, "550 nm": 57, "633 nm": 54, "650 nm": 54}, "permittivity_at_633_nm": {"ε1": 3.7, "ε2": 24}, "interband_ε2": {"0.5 eV": 41, "0.75 eV": 34, "1 eV": 34, "1.25 eV": 30, "1.5 eV": 28, "2 eV": 24, "3 eV": 17, "5 eV": 11}, "colour_CIELAB": {"L*": 79, "a*": -2, "b*": 4, "C*": 4}, "sunlight_absorbed_by_an_opaque_piece_percent": 42, "daylight_through_a_10_nm_film_percent": 19, "width_of_hyperbolic_range_eV": 0.0, "absorption_of_a_small_sphere_in_water_um2_per_um3": {"400 to 700 nm": 13, "700 to 1350 nm": 4.8}, "mean_interband_ε2_from_800_to_2500_nm": 33}, "ground_state": {"method": "r²SCAN", "program": "dft", "energy_above_hull_meV_per_atom": 30, "magnetic_order": "none"}, "notes_on_the_results": {"notes": ["The free electrons' plasma energy is 4.57 eV (4.9 across c and 3.9 along c). The plasmon is given for light polarised across c, where the crystal conducts best. That polarisation's ε₁ first rises through zero at 1.50 eV, but with an ε₂ of 26 that is too damped to count as a plasmon. The lowest zero that is sharp, or has little loss, is the plasmon at 18.45 eV.", "Up to 8 eV, the mean ε₂ of the transitions between bands has a local peak of 10 at 7.4 eV. For light polarised across c, the ε₂ of the transitions between bands is already over 1 at 0.3 eV, the lowest energy that is looked at, so no onset is given. A clear window, in which it stays under 1 just above the plasmon, is looked for only where the plasmon lies under 5 eV.", "At 633 nm, depending on the polarisation, it reflects 53% across c and 57% along c, a contrast of 4 points.", "The absorption of a small sphere of it in water has no strong, clear peak between 0.5 and 5 eV, but rises to 47 μm² per μm³ by 5 eV. The sphere's plasmon needs ε₁ near −3.5 and a small ε₂.", "From 6.30 eV to 7.67 eV, ε₁ is negative for one polarisation and positive for another, and that is the widest of several such stretches. But to count as hyperbolic it has to be larger in size than ε₂ in both, and no such range is 0.05 eV wide. Within that stretch it comes nearest at 7.36 eV, where ε is −2.7 + 11i across c and 2.3 + 9.2i along c.", "The remaining notes are on the crystal's structure and ground state.", "The crystal lies 30 meV per atom above another structure of this formula, one from OQMD in space group Pnma."]}, "run_times": {"this_property": ["r²SCAN single point with independent-particle optics (6 atoms, 512 k-points, 96 bands, k·p interpolation between the k-points): 68 s on 4 vCPUs (Intel Xeon)."]}}